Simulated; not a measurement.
{"series": "Monolayers with I as an adatom", "what_changes": "the host", "about": "These values are gathered from the members' own records, and the series may have further members that aren't given here. A pair of members is compared in the methods that have both. The methods disagree on it if two put it in opposite orders, each by more than any stated margin, and it's otherwise too close to tell if one is within that margin. Signs are counted likewise. A percentage is null where the mean size is within the margin. Agreement between methods doesn't show that they're right.", "quantities": [{"quantity": "the neutral defect's formation energy, with every element from its own phase, in eV", "methods_and_checks": ["Plane-wave DFT, of single defects or pairs in free-standing monolayers, in cells of 72 to 252 sites at Γ, with no spin–orbit coupling. Each charge's lowest shape and spin was searched for, and charged cells are corrected to a lone defect. HSE06, r²SCAN+rVV10 and rev-vdW-DF2 are relaxed on their own lattices. The screened hybrid, whose exact exchange follows the sheet's screening, is a single point on HSE06's structure. X_Y is X on a site of Y, v a vacancy, ad an adatom and i an interstitial. The levels missed their lab check, by about 15% of the gap against 12 that were measured on substrates, and ordered those no better than chance. HSE06's type of doping was right in 24 of 26 cases. No formation energy was checked against a measurement."], "members": [{"member": "I_ad in MoS₂", "HSE06": 0.88, "r²SCAN+rVV10": 0.88, "rev-vdW-DF2": 0.86}, {"member": "I_ad in WS₂", "HSE06": 0.9, "r²SCAN+rVV10": 0.91, "rev-vdW-DF2": 0.9}, {"member": "I_ad in WSe₂", "HSE06": 0.79, "r²SCAN+rVV10": 0.8, "rev-vdW-DF2": 0.79}, {"member": "I_ad in MoSe₂", "HSE06": 0.77, "r²SCAN+rVV10": 0.77, "rev-vdW-DF2": 0.75}, {"member": "I_ad in MoTe₂", "HSE06": 0.55, "r²SCAN+rVV10": 0.54, "rev-vdW-DF2": 0.54}, {"member": "I_ad in h-BN", "HSE06": 1.04, "r²SCAN+rVV10": 1.06, "rev-vdW-DF2": 1.1}, {"member": "I_ad in InSe", "note": "In HSE06 the neutral adatom has moved one of the sheet's atoms 1.8 Å off its site, so this isn't a plain adatom's value. At the charge 0, r²SCAN+rVV10 has another shape or spin than HSE06, and rev-vdW-DF2 starts from that.", "HSE06": 0.73, "r²SCAN+rVV10": 0.86, "rev-vdW-DF2": 0.82}, {"member": "I_ad in phosphorene", "HSE06": 0.47, "r²SCAN+rVV10": 0.46, "rev-vdW-DF2": 0.39}, {"member": "I_ad in HfS₂", "HSE06": 0.93, "r²SCAN+rVV10": 0.98, "rev-vdW-DF2": 0.93}, {"member": "I_ad in PtSe₂", "HSE06": 0.6, "r²SCAN+rVV10": 0.58, "rev-vdW-DF2": 0.51}, {"member": "I_ad in SnS₂", "note": "At the charge 0, r²SCAN+rVV10 has another shape or spin than HSE06, and rev-vdW-DF2 starts from that.", "HSE06": 0.93, "r²SCAN+rVV10": 0.99, "rev-vdW-DF2": 0.92}], "agreement": {"margin": 0.1, "all methods": {"on_each_member's_sign": {"agree": 11, "disagree": 0}, "on_each_pair's_order": {"agree": 38, "disagree": 0, "too_close_to_tell": 17}}, "r²SCAN+rVV10 against HSE06": {"on_each_member's_sign": {"agree": 11, "disagree": 0}, "on_each_pair's_order": {"agree": 39, "disagree": 0, "too_close_to_tell": 16}, "mean_difference": 0.0218, "mean_absolute_difference_as_percent_of_the_mean_size": 3.7, "mean_absolute_difference_in_changes_between_members_as_percent_of_their_mean_size": 21.7}, "rev-vdW-DF2 against HSE06": {"on_each_member's_sign": {"agree": 11, "disagree": 0}, "on_each_pair's_order": {"agree": 40, "disagree": 0, "too_close_to_tell": 15}, "mean_difference": -0.00727, "mean_absolute_difference_as_percent_of_the_mean_size": 4.4, "mean_absolute_difference_in_changes_between_members_as_percent_of_their_mean_size": 27.0}}}, {"quantity": "the (+1/0) level, in eV above the middle of each method's own gap", "methods_and_checks": ["Plane-wave DFT, of single defects or pairs in free-standing monolayers, in cells of 72 to 252 sites at Γ, with no spin–orbit coupling. Each charge's lowest shape and spin was searched for, and charged cells are corrected to a lone defect. HSE06, r²SCAN+rVV10 and rev-vdW-DF2 are relaxed on their own lattices. The screened hybrid, whose exact exchange follows the sheet's screening, is a single point on HSE06's structure. X_Y is X on a site of Y, v a vacancy, ad an adatom and i an interstitial. The levels missed their lab check, by about 15% of the gap against 12 that were measured on substrates, and ordered those no better than chance. HSE06's type of doping was right in 24 of 26 cases. No formation energy was checked against a measurement."], "members": [{"member": "I_ad in MoS₂", "note": "HSE06's gap is 2.22 eV.", "HSE06": -0.8, "screened hybrid": -0.82, "r²SCAN+rVV10": -0.78, "rev-vdW-DF2": -0.77}, {"member": "I_ad in WS₂", "note": "HSE06's gap is 2.36 eV.", "HSE06": -1.18, "screened hybrid": -1.18, "r²SCAN+rVV10": -1.1, "rev-vdW-DF2": -1.08}, {"member": "I_ad in WSe₂", "note": "HSE06's gap is 2.08 eV.", "HSE06": -1.31, "screened hybrid": -1.31, "r²SCAN+rVV10": -1.22, "rev-vdW-DF2": -1.19}, {"member": "I_ad in MoSe₂", "note": "HSE06's gap is 1.98 eV.", "HSE06": -0.96, "screened hybrid": -0.99, "r²SCAN+rVV10": -0.91, "rev-vdW-DF2": -0.91}, {"member": "I_ad in MoTe₂", "note": "HSE06's gap is 1.57 eV.", "HSE06": -0.59, "screened hybrid": -0.63, "r²SCAN+rVV10": -0.55, "rev-vdW-DF2": -0.56}, {"member": "I_ad in h-BN", "note": "HSE06's gap is 5.67 eV.", "HSE06": -3.18, "screened hybrid": -3.11, "r²SCAN+rVV10": -3.5, "rev-vdW-DF2": -3.07}, {"member": "I_ad in InSe", "note": "HSE06's gap is 2.27 eV. In HSE06 the neutral adatom has moved one of the sheet's atoms 1.8 Å off its site, so this isn't a plain adatom's value. At the charge 0, r²SCAN+rVV10 has another shape or spin than HSE06, and rev-vdW-DF2 starts from that.", "HSE06": -0.1, "screened hybrid": -0.15, "r²SCAN+rVV10": -0.16, "rev-vdW-DF2": -0.04}, {"member": "I_ad in phosphorene", "note": "HSE06's gap is 1.60 eV.", "HSE06": -0.81, "screened hybrid": -0.86, "r²SCAN+rVV10": -0.81, "rev-vdW-DF2": -0.73}, {"member": "I_ad in HfS₂", "note": "HSE06's gap is 2.18 eV.", "HSE06": 0.11, "screened hybrid": 0.04, "r²SCAN+rVV10": 0.0, "rev-vdW-DF2": 0.02}, {"member": "I_ad in PtSe₂", "note": "HSE06's gap is 1.98 eV.", "HSE06": -0.42, "screened hybrid": -0.44, "r²SCAN+rVV10": -0.47, "rev-vdW-DF2": -0.44}, {"member": "I_ad in SnS₂", "note": "HSE06's gap is 2.52 eV. At the charge 0, r²SCAN+rVV10 has another shape or spin than HSE06, and rev-vdW-DF2 starts from that.", "HSE06": 0.31, "screened hybrid": 0.25, "r²SCAN+rVV10": 0.18, "rev-vdW-DF2": 0.25}], "agreement": {"margin": 0.1, "all methods": {"on_each_member's_sign": {"agree": 9, "disagree": 0, "too_close_to_tell": 2}, "on_each_pair's_order": {"agree": 51, "disagree": 0, "too_close_to_tell": 4}}, "screened hybrid against HSE06": {"on_each_member's_sign": {"agree": 9, "disagree": 0, "too_close_to_tell": 2}, "on_each_pair's_order": {"agree": 54, "disagree": 0, "too_close_to_tell": 1}, "mean_difference": -0.0245, "mean_absolute_difference_as_percent_of_the_mean_size": 4.2, "mean_absolute_difference_in_changes_between_members_as_percent_of_their_mean_size": 4.2}, "r²SCAN+rVV10 against HSE06": {"on_each_member's_sign": {"agree": 9, "disagree": 0, "too_close_to_tell": 2}, "on_each_pair's_order": {"agree": 52, "disagree": 0, "too_close_to_tell": 3}, "mean_difference": -0.0355, "mean_absolute_difference_as_percent_of_the_mean_size": 9.7, "mean_absolute_difference_in_changes_between_members_as_percent_of_their_mean_size": 13.2}, "rev-vdW-DF2 against HSE06": {"on_each_member's_sign": {"agree": 9, "disagree": 0, "too_close_to_tell": 2}, "on_each_pair's_order": {"agree": 53, "disagree": 0, "too_close_to_tell": 2}, "mean_difference": 0.0373, "mean_absolute_difference_as_percent_of_the_mean_size": 7.7, "mean_absolute_difference_in_changes_between_members_as_percent_of_their_mean_size": 8.0}}}, {"quantity": "the (0/-1) level, in eV above the middle of each method's own gap", "methods_and_checks": ["Plane-wave DFT, of single defects or pairs in free-standing monolayers, in cells of 72 to 252 sites at Γ, with no spin–orbit coupling. Each charge's lowest shape and spin was searched for, and charged cells are corrected to a lone defect. HSE06, r²SCAN+rVV10 and rev-vdW-DF2 are relaxed on their own lattices. The screened hybrid, whose exact exchange follows the sheet's screening, is a single point on HSE06's structure. X_Y is X on a site of Y, v a vacancy, ad an adatom and i an interstitial. The levels missed their lab check, by about 15% of the gap against 12 that were measured on substrates, and ordered those no better than chance. HSE06's type of doping was right in 24 of 26 cases. No formation energy was checked against a measurement."], "members": [{"member": "I_ad in MoS₂", "note": "HSE06's gap is 2.22 eV.", "HSE06": 0.67, "screened hybrid": 0.62, "r²SCAN+rVV10": 0.55, "rev-vdW-DF2": 0.4}, {"member": "I_ad in WS₂", "note": "HSE06's gap is 2.36 eV.", "HSE06": 0.49, "screened hybrid": 0.47, "r²SCAN+rVV10": 0.42, "rev-vdW-DF2": 0.28}, {"member": "I_ad in WSe₂", "note": "HSE06's gap is 2.08 eV.", "HSE06": 0.05, "screened hybrid": 0.06, "r²SCAN+rVV10": 0.05, "rev-vdW-DF2": -0.07}, {"member": "I_ad in MoSe₂", "note": "HSE06's gap is 1.98 eV.", "HSE06": 0.22, "screened hybrid": 0.22, "r²SCAN+rVV10": 0.2, "rev-vdW-DF2": 0.05}, {"member": "I_ad in MoTe₂", "note": "HSE06's gap is 1.57 eV.", "HSE06": 0.01, "screened hybrid": 0.03, "r²SCAN+rVV10": 0.04, "rev-vdW-DF2": -0.05}, {"member": "I_ad in h-BN", "note": "HSE06's gap is 5.67 eV.", "HSE06": -0.06, "screened hybrid": 0.14, "r²SCAN+rVV10": -0.35, "rev-vdW-DF2": -0.11}, {"member": "I_ad in InSe", "note": "HSE06's gap is 2.27 eV. In HSE06 the neutral adatom has moved one of the sheet's atoms 1.8 Å off its site, so this isn't a plain adatom's value. At the charge 0, r²SCAN+rVV10 has another shape or spin than HSE06, and rev-vdW-DF2 starts from that.", "HSE06": 0.41, "screened hybrid": 0.42, "r²SCAN+rVV10": 0.36, "rev-vdW-DF2": 0.4}, {"member": "I_ad in phosphorene", "note": "HSE06's gap is 1.60 eV.", "HSE06": 0.33, "screened hybrid": 0.34, "r²SCAN+rVV10": 0.32, "rev-vdW-DF2": 0.24}, {"member": "I_ad in HfS₂", "note": "HSE06's gap is 2.18 eV.", "HSE06": 0.42, "screened hybrid": 0.4, "r²SCAN+rVV10": 0.38, "rev-vdW-DF2": 0.27}, {"member": "I_ad in PtSe₂", "note": "HSE06's gap is 1.98 eV.", "HSE06": 0.31, "screened hybrid": 0.32, "r²SCAN+rVV10": 0.26, "rev-vdW-DF2": 0.2}, {"member": "I_ad in SnS₂", "note": "HSE06's gap is 2.52 eV. At the charge 0, r²SCAN+rVV10 has another shape or spin than HSE06, and rev-vdW-DF2 starts from that.", "HSE06": 1.27, "screened hybrid": 1.3, "r²SCAN+rVV10": 1.06, "rev-vdW-DF2": 0.83}], "agreement": {"margin": 0.1, "all methods": {"on_each_member's_sign": {"agree": 7, "disagree": 1, "too_close_to_tell": 3}, "on_each_pair's_order": {"agree": 38, "disagree": 1, "too_close_to_tell": 16}}, "screened hybrid against HSE06": {"on_each_member's_sign": {"agree": 8, "disagree": 0, "too_close_to_tell": 3}, "on_each_pair's_order": {"agree": 42, "disagree": 0, "too_close_to_tell": 13}, "mean_difference": 0.0182, "mean_absolute_difference_as_percent_of_the_mean_size": 9.0, "mean_absolute_difference_in_changes_between_members_as_percent_of_their_mean_size": 14.3}, "r²SCAN+rVV10 against HSE06": {"on_each_member's_sign": {"agree": 8, "disagree": 0, "too_close_to_tell": 3}, "on_each_pair's_order": {"agree": 44, "disagree": 0, "too_close_to_tell": 11}, "mean_difference": -0.0755, "mean_absolute_difference_as_percent_of_the_mean_size": 21.0, "mean_absolute_difference_in_changes_between_members_as_percent_of_their_mean_size": 25.9}, "rev-vdW-DF2 against HSE06": {"on_each_member's_sign": {"agree": 7, "disagree": 0, "too_close_to_tell": 4}, "on_each_pair's_order": {"agree": 39, "disagree": 0, "too_close_to_tell": 16}, "mean_difference": -0.153, "mean_absolute_difference_as_percent_of_the_mean_size": 39.6, "mean_absolute_difference_in_changes_between_members_as_percent_of_their_mean_size": 33.1}}}]}